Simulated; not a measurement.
{"formula": "C6H18N4O7S2", "space_group": "P-1", "property": "band gap", "method": {"name": "HSE06, without phonons or spin–orbit coupling, but for the values that name the coupling", "program": "dft", "known_error": "In our tests on crystals of molecules or rare-gas atoms, HSE06's gap was 2 to 4.6 eV narrower than our G₀W₀'s and 3.8 narrower than one measured band gap, though 0.3 above one edge of absorption."}, "notes": ["The nitrate ion also absorbs light near 4.1 eV, by an excitation within the ion, which a band gap leaves out (in water at 303 nm: Holliman et al., 2017, Sci. Rep. 7, 11105).", "HSE06's band edges were sought on its k-mesh, at points where the ground state's bands lie at or near their edges, and where its own levels pointed to a narrower gap. So a place that symmetry doesn't fix is usually taken from those bands, and is only rough.", "Coordinates of k are in the reciprocal axes of the conventional cell."], "structure": {"cell": {"a": 5.631, "b": 10.41, "c": 11.615, "alpha": 105.52, "beta": 101.76, "gamma": 97.95}, "sites": [["C", "2i", 0.0922, 0.3012, 0.0196], ["C", "2i", 0.1903, 0.2875, 0.3675], ["C", "2i", 0.2369, 0.6751, 0.1452], ["C", "2i", 0.3256, 0.838, 0.0343], ["C", "2i", 0.3174, 0.1794, 0.527], ["C", "2i", 0.3775, 0.6571, 0.5109], ["H", "2i", 0.0326, 0.3772, 0.086], ["H", "2i", 0.0342, 0.2039, 0.3164], ["H", "2i", 0.0945, 0.6252, 0.1786], ["H", "2i", 0.1366, 0.3591, 0.4401], ["H", "2i", 0.1441, 0.1055, 0.486], ["H", "2i", 0.1624, 0.2277, 0.0616], ["H", "2i", 0.2292, 0.3503, 0.9827], ["H", "2i", 0.2342, 0.698, 0.4632], ["H", "2i", 0.2548, 0.9142, 0.997], ["H", "2i", 0.2591, 0.3392, 0.3075], ["H", "2i", 0.2953, 0.6013, 0.0766], ["H", "2i", 0.293, 0.2663, 0.5969], ["H", "2i", 0.3191, 0.6192, 0.5817], ["H", "2i", 0.3616, 0.7576, 0.9621], ["H", "2i", 0.3971, 0.7324, 0.2199], ["H", "2i", 0.4274, 0.5778, 0.4433], ["H", "2i", 0.4627, 0.1332, 0.5661], ["H", "2i", 0.4935, 0.8826, 0.1081], ["O", "2i", 0.0562, 0.0128, 0.8735], ["O", "2i", 0.1125, 0.4872, 0.6849], ["O", "2i", 0.1319, 0.1794, 0.7609], ["O", "2i", 0.2879, 0.9157, 0.618], ["O", "2i", 0.3029, 0.5237, 0.8771], ["O", "2i", 0.4652, 0.1482, 0.2116], ["O", "2i", 0.5118, 0.5045, 0.738], ["N", "2i", 0.134, 0.7716, 0.0833], ["N", "2i", 0.2806, 0.9674, 0.3011], ["N", "2i", 0.3086, 0.5053, 0.7666], ["N", "2i", 0.3943, 0.2332, 0.4305], ["S", "2i", 0.0348, 0.9017, 0.196], ["S", "2i", 0.478, 0.0972, 0.315]], "relaxed_in": "r²SCAN+rVV10", "starting_structure": "a measured one from the Crystallography Open Database"}, "values": {"band_gap_eV": 5.44, "gap_type": "indirect", "valence_top_at": "zone-boundary point k = (0, 0.5, −0.5)", "conduction_bottom_at": "near k = (0.3, 0.11, −0.59)", "least_direct_gap_eV": 5.48, "least_direct_gap_at": "near k = (0.2, 0.07, −0.47)", "band_gap_with_spin_orbit_eV": 5.44}, "ground_state": {"method": "r²SCAN+rVV10", "program": "dft", "energy_above_hull_meV_per_atom": 354, "band_gap_eV": 3.96, "magnetic_order": "none"}, "notes_on_the_results": {"notes": ["Spin–orbit coupling doesn't change the gap in r²SCAN on this structure, and so is taken not to change HSE06's."]}, "run_times": {"this_property": ["HSE06 single point with band energies (74 atoms, 12 k-points, bands at 6 k-points): 49 s on 32 vCPUs (Intel Xeon).", "r²SCAN single point, 2 runs (74 atoms): 23 s (16 k-points) and 50 s (72 k-points) on 16 vCPUs (Intel Xeon).", "r²SCAN single point with band energies, 3 runs (74 atoms, 16 k-points): from 13 s (bands at 32 k-points) to 2.4 min (bands at 81 k-points) on 16 vCPUs, summing to 2.8 min.", "r²SCAN+SOC single point with band energies (74 atoms, 16 k-points, with a search for the band edges over many further k-points): 41 s on 16 vCPUs (Intel Xeon).", "Together these used 1.7 vCPU-hours.", "Of these, the runs added for a study of the band edges with spin–orbit coupling (methods run: r²SCAN, r²SCAN+SOC) used 76 vCPU-minutes.", "A calculation may also rest on runs that weren't added for it."]}}